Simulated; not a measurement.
{"formula": "Ba3Ta2O8", "space_group": "R-3m", "property": "effective masses", "method": {"name": "r²SCAN without spin–orbit coupling or phonons, as the bare bands' conductivity masses, averaged over each edge's carriers at 300 K", "program": "The DFT code and BoltzTraP2 26.3.1", "known_error": "We have no test on bands as narrow as its holes', whose masses depend strongly on the functional, and whose real carriers often hop as small polarons, while in our tests the electrons' masses of 12 semiconductors were 8% off HSE06's."}, "notes": ["A carrier's mass is the harmonic mean over directions.", "The distance to the next band is the least at one k-point, among the states within 0.1 eV of the edge.", "Coordinates of k are in the reciprocal axes of the conventional cell.", "The remaining notes are on the crystal's structure and ground state.", "In a wide-gap oxide of Ti, V, Nb, Ta, Mo or W, the gap in r²SCAN is typically 0 to 15% below the measured edge of absorption, by our tests."], "structure": {"cell": {"a": 6.073, "c": 21.344}, "sites": [["Ba", "3a", 0, 0, 0], ["Ba", "6c", 0, 0, 0.199], ["Ta", "6c", 0, 0, 0.4055], ["O", "6c", 0, 0, 0.3193], ["O", "18h", 0.1662, 0.8338, 0.5656]], "relaxed_in": "r²SCAN", "starting_structure": "a calculated one, made by putting other elements into a structure from the Materials Project or the Crystallography Open Database and relaxing it with the learned potential PET-OMat"}, "values": {"electron_mass_mₑ": 0.45, "electron_masses_by_direction_mₑ": {"in the ab plane": 0.4, "along c": 0.62}, "electron_density_of_states_mass_mₑ": 0.45, "effective_density_of_conduction_states_at_300_K_per_cm3": 7.7e+18, "conduction_bottom_at": "Γ", "distance_to_the_next_conduction_band_eV": 0.51, "hole_mass_mₑ": 4.4, "hole_masses_by_direction_mₑ": {"in the ab plane": 5.1, "along c": 3.5}, "hole_density_of_states_mass_mₑ": 14, "effective_density_of_valence_states_at_300_K_per_cm3": 1.4e+21, "valence_top_at": "zone-boundary point k = (0, 0.5, 1)", "distance_to_the_next_valence_band_eV": 0.0}, "ground_state": {"method": "r²SCAN", "program": "dft", "energy_above_hull_meV_per_atom": 51, "magnetic_order": "none"}, "run_times": {"this_property": ["r²SCAN single point with band energies, 3 runs (13 atoms, 50 k-points): from 4 s (bands at 1 k-point) to 7 s (bands at 32 k-points) on 4 vCPUs (AMD EPYC), summing to 17 s.", "r²SCAN single point with band energies, 4 runs (13 atoms, 50 k-points): from 8 s (bands at 320 k-points) to 14 s (bands at 258 k-points) on 16 vCPUs (AMD EPYC), summing to 45 s.", "BoltzTraP2, band interpolation and Boltzmann transport (13 atoms, 8 bands, 487 irreducible k-points): 17 s on 4 vCPUs (AMD EPYC).", "Together these used 14 vCPU-minutes."]}}